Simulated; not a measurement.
{"formula": "Zn2(BO3)Cl", "space_group": "R-3c", "property": "refractive index and optical absorption", "method": {"name": "r²SCAN by independent particles, moved to HSE06's gap, without excitons, local fields, phonons or spin–orbit coupling", "program": "dft", "known_error": "In our tests on 54 crystals with direct gaps over 1.2 eV, it missed the refractive index measured below the gap by 3% on average, while Abbe numbers were about a quarter too high, and absorption near the edge was often only half the measured."}, "notes": ["The remaining notes are on the crystal's structure and ground state.", "The gap in r²SCAN is typically 20 to 30% too narrow, by our tests."], "structure": {"cell": {"a": 4.979, "c": 35.329}, "sites": [["Zn", "12c", 0, 0, 0.0646], ["B", "6a", 0, 0, 0.25], ["O", "18e", 0.2758, 0, 0.25], ["Cl", "6b", 0, 0, 0]], "relaxed_in": "r²SCAN", "starting_structure": "a calculated one, made by putting other elements into a structure from the Materials Project or the Crystallography Open Database and relaxing it with the learned potential PET-OMat"}, "values": {"refractive_index_at_long_wavelengths": 1.57, "electronic_permittivity": 2.46, "refractive_index_at_589_nm": 1.58, "refractive_index_at_589_nm_by_polarisation": {"across c": 1.57, "along c": 1.62}, "birefringence_at_long_wavelengths": 0.047, "birefringence_at_589_nm": 0.052, "abbe_number": 49, "onset_of_direct_absorption_at_1_per_μm_eV": 5.63, "onset_above_band_gap_eV": 0.19, "onset_of_direct_absorption_at_10_per_μm_eV": 6.45, "direct_absorption_at_589_nm_per_μm": 0, "efficiency_of_an_ideal_solar_cell_0.5_μm_thick_by_direct_absorption_percent": 0.0}, "ground_state": {"method": "r²SCAN", "program": "dft", "energy_above_hull_meV_per_atom": 14, "magnetic_order": "none"}, "notes_on_the_results": {"notes": ["Every transition is moved up by 1.20 eV, which makes the least direct gap 5.60 eV, as in HSE06. The band gap in HSE06 is 5.43 eV, and without phonons nothing is absorbed between the two.", "The transition across r²SCAN's least direct gap, at Γ, is allowed: its Kane energy 2|p|²/m is 2.71 eV, as a mean over polarisations (4.1 across c and 0.00 along c). That is summed over the 2 transitions within about 0.03 eV of the lowest.", "Some polarisation reaches 1 per μm at 5.61 eV, and at 6.11 eV all of them do, a spread of 0.50 eV. By axis, it is first reached at 5.61 eV across c and 6.11 eV along c.", "Up to 13 eV, the mean ε₂, smoothed by 0.1 eV, has peaks of 1.7 at 7.8 eV, 2.9 at 10.3 eV and 2.8 at 12.5 eV.", "The onsets share the error of HSE06's gap. In our tests on crystals other than halides to which it gave 4 to 6 eV, HSE06 missed 14 measured band gaps by 0.4 eV on average, nearly always too narrow, and 28 edges of absorption by as much, either way."]}, "run_times": {"this_property": ["HSE06 single point with band energies (14 atoms, 25 k-points, bands at 4 k-points): 20 s on 16 vCPUs (Intel Xeon).", "r²SCAN single point with independent-particle optics (14 atoms, 100 k-points, 103 bands, k·p interpolation between the k-points): 70 s on 4 vCPUs (Intel Xeon).", "r²SCAN single point with independent-particle optics (14 atoms, 100 k-points, 1 k-point for the optics, 28 empty bands): 19 s on 4 vCPUs (Intel Xeon).", "Together these used 11 vCPU-minutes."]}}